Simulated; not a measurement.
{"subject": "Segregation of S in place of Cu to the coincidence interface of Al-terminated θ-CuAl2(001) with TiN(001)", "series": ["Guests in place of Cu at the coincidence interface of Al-terminated θ-CuAl2(001) with TiN(001), in which the guest changes", "S in place of Cu at the interfaces of CuAl2 (θ phase), in which the other material or the faces that meet changes"], "method": "Plane-wave PAW r²SCAN, at a cutoff of 510 eV, with no spin–orbit coupling, zero-point energy or entropy. The periodic cell has 136 sites and one guest for every 0.72 nm² of the interface, 8.5 Å from its images. Its size is fixed, and its second interface, whose atoms are held, is 15.1 Å away across the CuAl2. The learned potential PET-MAD proposed forms at the interface from 18 starts. r²SCAN relaxed 1 of those forms, mostly the likeliest to be lowest. The perfect crystal, in a cell of 96 sites, was searched likewise. Throughout, the perfect crystal included, the guest replaces one Cu atom. It may prefer another sort of site, which isn't compared here. A guest beside a vacancy wasn't tried, and a large one may lie lower there. Nor was it tried on the sites of the TiN or inside that, where it may lie lower. Relaxations ran to 0.015 eV/Å, looser than the program's default, on 5 k-points with a Gaussian smearing of 0.25 eV. Each energy is a single point on 35 k-points, at a smearing of 0.15 eV, with a search for lower electronic states, extrapolated to no smearing. In those the program solves a few k-points and interpolates to the rest, which isn't its default, and the search's trials take a coarser mesh. The other cells' meshes are about as dense. The other methods are such single points on r²SCAN's lowest structures, scaled to their own volume of CuAl2: PBEsol (480 eV, lengths × 1.0011) and RPBE (480 eV, lengths × 1.0199). Neighbours are an element's atoms up to 1.25 times as far as its nearest. A Bader charge is left out where the program warned that the basins are ill-defined. A segregation energy is a form's energy less that of the guest's lowest form in the perfect crystal, so a negative one means that the interface binds it. Whether the guest would dissolve or precipitate isn't tested.", "known_errors": "In our tests on 6 cases at interfaces, twice the area moved the lowest segregation energy by 0.04 eV on average (8% of the mean size, and at most 0.11 eV), and the change in the work of separation by 0.07 eV on average (8% of the mean size, and at most 0.18 eV). Harder searches on other potentials found a form over 0.05 eV lower, in the bulk or at the interface, in none of 20 random cases, and on the faces in 4 of 20. None of those tests had a compound wire or SiO2. ", "lab_check": "Too few measurements could be compared to pass or fail our segregation energies at interfaces. Against the only one, a loosely measured enthalpy at Al's interface with Al₂O₃, r²SCAN bound the guest too weakly, by 57% of the measured size.", "clean_interface": {"method": "r²SCAN", "surface_cells_of_wire_and_partner": [1, 4], "angle_between_their_shortest_lattice_vectors_deg": 0.0, "wire_strain_percent": 0, "partner_principal_strains_percent": [0.3, 0.3], "wire_thickness_A": 15.1, "partner_thickness_A": 8.5, "wire_atoms_in_a_full_layer": 12, "wire_atoms_added_at_the_interface": 0, "wires_outer_layers": [{"atoms": 8, "spacing_from_the_partners_first_layer_A": 2.02}, {"atoms": 4, "spacing_from_the_partners_first_layer_A": 3.23}], "pairs_across_the_interface": {"Al-N": {"shortest_A": 1.96, "within_2.3_A": {"pairs_per_nm2": 11.1, "mean_A": 1.96}}, "Al-Ti": {"shortest_A": 2.92, "within_3.37_A": {"pairs_per_nm2": 44.4, "mean_A": 2.97}}, "Cu-N": {"shortest_A": 3.82}, "Cu-Ti": {"shortest_A": 3.28, "within_3.5_A": {"pairs_per_nm2": 5.6, "mean_A": 3.28}}}, "work_of_separation_J_m2": 1.68, "work_of_adhesion_against_a_perfect_face_J_m2": 1.68, "work_of_parting_one_layer_within_the_wire_J_m2": 2.53, "found_by": "learned potentials' searches over translations and the number of the wire's formula units, with the lowest forms relaxed in r²SCAN. The orientation and termination were chosen, and the interface was kept sharp."}, "in_the_perfect_crystal": [{"form": "off its site, with one Cu site left empty 2.8 Å away", "r²SCAN": {"site_without_the_guest": {"neighbours": "2 Cu at a mean 2.40 Å and 8 Al at a mean 2.56 Å", "Voronoi_volume_A3": 12.1}, "guest_off_that_site_A": 2.8, "guest_to_neighbours_A": {"Al": [2.24, 2.24, 2.31, 2.31]}, "guest_Voronoi_volume_A3": 15.3, "largest_move_of_the_host_A": 0.62}}], "at_the_interface": [{"form": "off its site, 1.5 Å from the plane, with one Cu site left empty 2.4 Å away", "such_places_per_nm2": 5.55, "r²SCAN": {"site_without_the_guest": {"neighbours": "8 Al at a mean 2.55 Å, 1 Cu at a mean 2.51 Å and 1 Ti at a mean 3.28 Å", "Voronoi_volume_A3": 13.1}, "guest_off_that_site_A": 2.38, "guest_to_neighbours_A": {"Al": [2.32, 2.37, 2.39, 2.78], "Ti": [2.7], "N": [2.92, 3.17, 3.46], "Cu": [3.01, 3.56]}, "guest_Voronoi_volume_A3": 16.7, "largest_move_of_the_host_A": 1.08, "guest_Bader_charge_e": -1.72, "segregation_energy_eV": -0.7}}], "lowest_form": {"segregation_energy_eV": {"r²SCAN": -0.7, "PBEsol": -0.68, "RPBE": -0.65}, "agreement": "The methods agree on the sign. In r²SCAN, PBEsol and RPBE the interface binds the guest. They span 0.05 eV, or 7% of the largest."}, "cohesion": {"method": "The cell is parted between its two materials by 13 Å of vacuum, with a dipole correction, and relaxed. The change in the work of separation is the guest's energy on the faces less that in its lowest form at the interface (Rice and Wang's measure), so a positive one strengthens it and a negative one embrittles it. This is ideal brittle parting, with no plasticity, and it matters only as far as the guest gathers there. r²SCAN relaxed 4 of the potential's forms on the faces. The two materials stay joined at the cell's second interface.", "lab_check": "This sort missed its lab check, of the sign of a guest's effect on adhesion. With the guest in the lowest form that counted on either face, r²SCAN (in some cases r²SCAN+rVV10) had the right sign in 12 of 13 cases where it lowers a measured adhesion, and in 6 of 11 where it raises one (3 of 11 before we found values on oxides' faces unsound, and stopped counting them). With the guest kept on the wire's face those were 9 of 13 and 9 of 11. Most of the measurements are loose, and a bare face can be far more reactive than a real one.", "with_the_guest_on_the_face_of_the_wire": {"form": "1.6 Å beyond the outermost plane of the face of CuAl2, with one Cu site left empty 3.6 Å away", "r²SCAN": {"site_without_the_guest": {"neighbours": "8 Al at a mean 2.54 Å and 1 Cu at a mean 2.46 Å", "Voronoi_volume_A3": 13.7}, "guest_off_that_site_A": 3.58, "guest_to_neighbours_A": {"Al": [2.29, 2.31, 2.44]}, "largest_move_of_the_host_A": 0.5, "guest_Bader_charge_e": -1.66, "change_in_work_function_eV": 0.26, "segregation_energy_eV": -2.41}, "change_in_work_of_separation_eV_per_guest": {"r²SCAN": -1.72, "PBEsol": -1.6, "RPBE": -1.59}, "at_this_coverage": {"r²SCAN": {"J_m2": -0.38, "percent_of_the_clean_work": -22.8}}, "agreement": "The methods agree on the sign. In r²SCAN, PBEsol and RPBE it lowers the work of separation of the interface. They span 0.13 eV, or 8% of the largest."}, "with_the_guest_on_the_face_of_the_other_material": {"form": "2.5 Å beyond the outermost plane of the face of TiN, with one Cu site left empty on the other face", "r²SCAN": {"site_without_the_guest": {"neighbours": "8 Al at a mean 2.54 Å and 1 Cu at a mean 2.46 Å", "Voronoi_volume_A3": 13.7}, "guest_to_neighbours_A": {"Ti": [2.12]}, "largest_move_of_the_host_A": 0.58, "guest_Bader_charge_e": -0.88, "change_in_work_function_eV": 1.85, "segregation_energy_eV": -1.05}, "change_in_work_of_separation_eV_per_guest": {"r²SCAN": -0.35, "PBEsol": 0.17, "RPBE": -0.23}, "at_this_coverage": {"r²SCAN": {"J_m2": -0.08, "percent_of_the_clean_work": -4.6}}, "agreement": "The methods disagree on the sign. In r²SCAN and RPBE it lowers the work of this parting, which isn't the easiest. In PBEsol it raises the work of this parting, which isn't the easiest. They span 0.52 eV, or 149% of the largest."}}, "structure": {"about": "The lowest form at the interface, relaxed in r²SCAN, in Å, from the guest outwards. The interface is normal to z.", "cell": [[6.001, 6.001, 0.0], [-6.001, 6.001, 0.0], [0.0, 0.0, 23.593]], "atoms": "S 0.00 0.00 0.00; Al 1.80 1.46 -0.04; Al -2.09 1.02 0.47; Al 0.40 0.00 -2.36; Ti -0.32 -0.66 2.60; Al 1.31 -2.41 0.49; N 1.13 0.76 2.58; Cu 2.79 -0.86 -0.74; N -1.87 0.76 2.45; Al -1.52 -1.92 -2.09; Al -2.17 -2.54 0.46; Ti -0.33 2.24 2.61; N 1.12 -2.21 2.42; Cu -3.41 -0.74 -0.68; Al -2.53 1.27 -2.21; Ti 2.59 -0.70 2.61; N -1.87 -2.24 2.39; Cu -0.37 -3.78 -0.67; Al 1.60 -2.83 -2.14; Cu -0.43 2.13 -3.23; Al 0.90 3.91 0.51; Al 1.54 3.17 -2.10; Al -1.80 3.68 0.56; Cu 2.57 -0.82 -3.22; Ti 2.55 2.21 2.59; Ti -3.34 -0.76 2.55; Al 3.53 1.22 -2.13; Al 4.29 0.58 0.54; Ti -0.40 -3.70 2.57; N 1.13 3.78 2.52; N -0.38 -0.74 4.62; Al -1.39 0.11 -4.48; Cu -3.45 -0.84 -3.21; Ti -3.35 2.28 2.62; Al 0.52 -1.80 -4.48; Al -1.33 4.17 -2.15; Ti 1.13 0.77 4.68; N 4.13 0.76 2.50; N -1.89 3.77 2.55; Al 1.63 1.24 -4.49; Al -4.87 0.77 0.58; Cu -0.43 -3.86 -3.20; Ti -1.90 0.77 4.61; N -0.38 2.27 4.65; Ti 1.13 -2.26 4.59; N 2.63 -0.74 4.65; Ti -1.88 -2.24 4.58; N -4.88 0.77 2.52; N -3.37 -0.74 4.63; N 2.63 2.26 4.65; Al -5.47 0.11 -2.07; Al -2.49 -2.89 -4.46; Ti -0.39 5.23 2.63; N -0.38 -3.74 4.63; Al -2.46 3.14 -4.47; Cu -0.42 2.17 -5.66; Ti 1.12 3.79 4.63; Al 0.52 4.19 -4.47; N -3.38 2.26 4.66; Cu 2.57 -0.82 -5.64; Ti 4.15 0.76 4.62; Ti -1.88 3.77 4.65; Al -4.37 1.22 -4.42; Al 4.62 0.10 -4.45; Cu -3.42 -0.83 -5.63; Ti -4.88 0.76 4.61; Ti -0.38 -0.74 6.74; Cu -0.42 -3.84 -5.61; Al 0.55 0.14 -6.90; N 1.12 0.76 6.80; N -0.37 5.27 4.67; N -1.88 0.76 6.78; Ti -0.37 2.25 6.76; Al -1.36 -1.77 -6.85; N 1.12 -2.24 6.78; Ti 2.61 -0.74 6.76; N -1.88 -2.24 6.77; Al -2.44 1.22 -6.87; Ti -3.36 -0.75 6.75; Ti 2.63 2.26 6.75; Al 1.63 -2.85 -6.85; Ti -0.39 -3.73 6.75; Al 1.63 3.15 -6.87; Al 3.55 1.22 -6.84; N 1.12 3.76 6.79; Ti -3.38 2.26 6.75; N 4.12 0.76 6.79; N -1.88 3.76 6.79; Al -1.38 4.22 -6.86; Cu -0.41 2.21 -8.05; N -4.88 0.76 6.78; Cu 2.60 -0.80 -8.04; Ti -0.38 5.26 6.75; Al -5.45 0.15 -6.85; Cu -3.40 -0.80 -8.03; N -0.38 -0.75 8.82; Cu -0.40 -3.80 -8.02; Ti 1.11 0.74 8.86; Ti -1.89 0.76 8.86; N -0.38 2.25 8.84; Ti 1.13 -2.26 8.86; N 2.62 -0.75 8.84; Ti -1.87 -2.24 8.86; Al -1.36 0.18 -9.26; Al 0.56 -1.74 -9.25; Al 1.65 1.26 -9.24; N 2.62 2.25 8.82; N -3.38 -0.75 8.84; N -0.38 -3.75 8.84; Ti 1.13 3.74 8.86; N -3.38 2.25 8.82; Ti 4.11 0.76 8.86; Ti -1.87 3.76 8.86; Al -2.44 -2.83 -9.25; Al -2.45 3.17 -9.27; Ti -4.89 0.74 8.86; Al 0.56 4.27 -9.25; N -0.38 5.25 8.82; Al -4.35 1.26 -9.23; Al 4.65 0.18 -9.25; Cu -0.38 2.24 -10.44; Cu 2.61 -0.76 -10.44; Cu -3.39 -0.76 -10.43; Cu -0.38 2.25 10.76; Cu -0.38 -3.76 -10.43; Cu 2.62 -0.75 10.76; Cu -3.38 -0.75 10.76; Cu -0.38 -3.75 10.76; Al 0.62 0.25 -11.64; Al -1.37 -1.74 -11.64; Al -2.38 1.26 -11.64; Al 1.63 -2.75 -11.64; Al 1.63 3.25 -11.64; Al 3.62 1.26 -11.64; Al -1.37 4.26 -11.64; Al -5.38 0.25 -11.64"}, "run_times": ["relaxations with the learned potential PET-MAD, which propose the guest's sites, 3 runs (96 to 136 atoms): 86 to 97 s each on 16 vCPUs (Intel Xeon).", "r²SCAN relaxation, 18 runs (96 to 136 atoms): 94 to 1,113 s each on 8 vCPUs (AMD EPYC, Intel Xeon).", "r²SCAN single point, with a search for lower electronic states, in the DFT code, 2 runs (96 atoms): 273 to 359 s each on 8 vCPUs (AMD EPYC).", "PBEsol stresses of the perfect crystal, for its lattice, in the DFT code (6 atoms): 51 s on 16 vCPUs (AMD EPYC).", "PBEsol single point, with a search for lower electronic states, in the DFT code, 2 runs (96 atoms): 176 to 186 s each on 8 vCPUs (AMD EPYC, Intel Xeon).", "RPBE stresses of the perfect crystal, for its lattice, in the DFT code (6 atoms): 49 s on 16 vCPUs (AMD EPYC).", "RPBE single point, with a search for lower electronic states, in the DFT code, 2 runs (96 atoms): 177 to 235 s each on 8 vCPUs (AMD EPYC).", "r²SCAN single point, with a search for lower electronic states, in the DFT code, 3 runs (136 atoms): 794 to 1,279 s each on 16 vCPUs (AMD EPYC, Intel Xeon, Intel Xeon 6975P-C).", "PBEsol single point, with a search for lower electronic states, in the DFT code, 2 runs (136 atoms): 371 to 1,131 s each on 16 vCPUs (AMD EPYC, Intel Xeon).", "RPBE single point, with a search for lower electronic states, in the DFT code, 2 runs (136 atoms): 401 to 2,062 s each on 16 vCPUs (AMD EPYC, Intel Xeon).", "r²SCAN single point, with a search for lower electronic states, in the DFT code (136 atoms): 48 s on one H200.", "r²SCAN single point, with a search for lower electronic states, in the DFT code (136 atoms): 56 s on one H100.", "PBEsol single point, with a search for lower electronic states, in the DFT code, 2 runs (136 atoms): 28 to 31 s each on one H100.", "PBEsol single point, with a search for lower electronic states, in the DFT code (136 atoms): 27 s on one H200.", "RPBE single point, with a search for lower electronic states, in the DFT code, 2 runs (136 atoms): 26 to 35 s each on one H100.", "RPBE single point, with a search for lower electronic states, in the DFT code (136 atoms): 24 s on one H200."]}